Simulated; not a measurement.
{"formula": "SrPd2S4", "space_group": "P2_1/m", "property": "infrared spectrum", "method": {"name": "r²SCAN, from the harmonic vibrations at Γ and the Born charges", "program": "dft", "known_error": "In our tests of r²SCAN on 200 measured infrared and Raman lines of 41 crystals, half of the frequencies were within 1.6% and nine in ten within 7%, soft ones worst, but no intensity was compared with a measurement."}, "notes": ["By symmetry, the optical modes are 11Ag + 7Bg, seen in Raman spectra alone; and 9Au + 12Bu, seen in infrared spectra alone.", "Only a few kinds of bond are examined in naming a mode's motion, so it may also stretch others.", "The lines are at their harmonic, transverse frequencies. Stability away from Γ wasn't calculated. Intensities are areas, averaged over directions and for a mole of the formula as it's written. A relative one has the largest as 100, and is null where symmetry forbids the line. Brackets give the direction of the field that is absorbed. Only the main shares of the kinetic energy are given."], "structure": {"cell": {"a": 6.554, "b": 6.784, "c": 7.04, "beta": 108.08}, "sites": [["Sr", "2e", 0.3024, 0.25, 0.5035], ["Pd", "2a", 0, 0, 0], ["Pd", "2e", 0.522, 0.25, 0.0105], ["S", "2e", 0.0361, 0.25, 0.7827], ["S", "2e", 0.8091, 0.25, 0.4994], ["S", "4f", 0.3701, 0.0083, 0.1585]], "relaxed_in": "r²SCAN", "starting_structure": "a calculated one from the Open Quantum Materials Database"}, "values": {"infrared_active_lines": 21, "strongest_line_cm-1": 467, "its_intensity_km_per_mol": 166, "total_intensity_km_per_mol": 960, "highest_polar_longitudinal_frequency_cm-1": 474, "lines": [{"frequency_cm-1": 50, "symmetry": "Au (∥ b)", "relative_intensity": 61, "raman_active": false, "kinetic_energy": "Sr 71%, S 18%"}, {"frequency_cm-1": 71, "symmetry": "Bg", "relative_intensity": null, "raman_active": true, "kinetic_energy": "Sr 91%"}, {"frequency_cm-1": 72, "symmetry": "Bu (⊥ b)", "relative_intensity": 53, "raman_active": false, "kinetic_energy": "Sr 70%, Pd 20%"}, {"frequency_cm-1": 79, "symmetry": "Ag", "relative_intensity": null, "raman_active": true, "kinetic_energy": "Sr 98%"}, {"frequency_cm-1": 86, "symmetry": "Au (∥ b)", "relative_intensity": 4, "raman_active": false, "kinetic_energy": "S 50%, Pd 45%"}, {"frequency_cm-1": 93, "symmetry": "Bu (⊥ b)", "relative_intensity": 8, "raman_active": false, "kinetic_energy": "Pd 78%"}, {"frequency_cm-1": 99, "symmetry": "Ag", "relative_intensity": null, "raman_active": true, "kinetic_energy": "Sr 53%, S 25%, Pd 22%"}, {"frequency_cm-1": 102, "symmetry": "Au (∥ b)", "relative_intensity": 1, "raman_active": false, "kinetic_energy": "Pd 85%"}, {"frequency_cm-1": 107, "symmetry": "Ag", "relative_intensity": null, "raman_active": true, "kinetic_energy": "Pd 62%, Sr 33%"}, {"frequency_cm-1": 111, "symmetry": "Au (∥ b)", "relative_intensity": 0, "raman_active": false, "kinetic_energy": "Pd 65%, S 33%"}, {"frequency_cm-1": 118, "symmetry": "Bu (⊥ b)", "relative_intensity": 50, "raman_active": false, "kinetic_energy": "Sr 51%, Pd 46%"}, {"frequency_cm-1": 129, "symmetry": "Bu (⊥ b)", "relative_intensity": 21, "raman_active": false, "kinetic_energy": "S 71%, Pd 26%"}, {"frequency_cm-1": 130, "symmetry": "Ag", "relative_intensity": null, "raman_active": true, "kinetic_energy": "S 71%, Pd 19%"}, {"frequency_cm-1": 132, "symmetry": "Bg", "relative_intensity": null, "raman_active": true, "kinetic_energy": "S 93%"}, {"frequency_cm-1": 140, "symmetry": "Bu (⊥ b)", "relative_intensity": 52, "raman_active": false, "kinetic_energy": "Pd 47%, S 30%, Sr 23%"}, {"frequency_cm-1": 145, "symmetry": "Au (∥ b)", "relative_intensity": 15, "raman_active": false, "kinetic_energy": "S 52%, Pd 48%"}, {"frequency_cm-1": 151, "symmetry": "Ag", "relative_intensity": null, "raman_active": true, "kinetic_energy": "Pd 72%, S 25%"}, {"frequency_cm-1": 166, "symmetry": "Bu (⊥ b)", "relative_intensity": 0, "raman_active": false, "kinetic_energy": "Pd 82%, S 18%"}, {"frequency_cm-1": 179, "symmetry": "Ag", "relative_intensity": null, "raman_active": true, "kinetic_energy": "S 96%"}, {"frequency_cm-1": 188, "symmetry": "Bg", "relative_intensity": null, "raman_active": true, "kinetic_energy": "Pd 64%, S 35%"}, {"frequency_cm-1": 219, "symmetry": "Bu (⊥ b)", "relative_intensity": 13, "raman_active": false, "kinetic_energy": "S 68%, Pd 32%"}, {"frequency_cm-1": 266, "symmetry": "Au (∥ b)", "relative_intensity": 23, "raman_active": false, "kinetic_energy": "S 83%, Pd 17%"}, {"frequency_cm-1": 270, "symmetry": "Bg", "relative_intensity": null, "raman_active": true, "kinetic_energy": "S 83%, Pd 17%"}, {"frequency_cm-1": 271, "symmetry": "Ag", "relative_intensity": null, "raman_active": true, "kinetic_energy": "S 99%"}, {"frequency_cm-1": 290, "symmetry": "Bg", "relative_intensity": null, "raman_active": true, "kinetic_energy": "S 97%"}, {"frequency_cm-1": 293, "symmetry": "Bu (⊥ b)", "relative_intensity": 29, "raman_active": false, "kinetic_energy": "S 74%, Pd 26%"}, {"frequency_cm-1": 294, "symmetry": "Ag", "relative_intensity": null, "raman_active": true, "kinetic_energy": "S 99%"}, {"frequency_cm-1": 299, "symmetry": "Bg", "relative_intensity": null, "raman_active": true, "kinetic_energy": "S 94%"}, {"frequency_cm-1": 311, "symmetry": "Au (∥ b)", "relative_intensity": 9, "raman_active": false, "kinetic_energy": "S 79%, Pd 21%"}, {"frequency_cm-1": 318, "symmetry": "Bu (⊥ b)", "relative_intensity": 52, "raman_active": false, "kinetic_energy": "S 85%"}, {"frequency_cm-1": 322, "symmetry": "Au (∥ b)", "relative_intensity": 25, "raman_active": false, "kinetic_energy": "S 69%, Pd 31%"}, {"frequency_cm-1": 323, "symmetry": "Ag", "relative_intensity": null, "raman_active": true, "kinetic_energy": "S 87%"}, {"frequency_cm-1": 347, "symmetry": "Bg", "relative_intensity": null, "raman_active": true, "kinetic_energy": "S 91%"}, {"frequency_cm-1": 347, "symmetry": "Bu (⊥ b)", "relative_intensity": 28, "raman_active": false, "kinetic_energy": "S 85%"}, {"frequency_cm-1": 358, "symmetry": "Au (∥ b)", "relative_intensity": 27, "raman_active": false, "kinetic_energy": "S 75%, Pd 25%"}, {"frequency_cm-1": 361, "symmetry": "Ag", "relative_intensity": null, "raman_active": true, "kinetic_energy": "S 93%"}, {"frequency_cm-1": 364, "symmetry": "Bu (⊥ b)", "relative_intensity": 6, "raman_active": false, "kinetic_energy": "S 84%, Pd 16%"}, {"frequency_cm-1": 466, "symmetry": "Ag", "relative_intensity": null, "raman_active": true, "kinetic_energy": "S 100%", "motion": "stretches S–S"}, {"frequency_cm-1": 467, "symmetry": "Bu (⊥ b)", "relative_intensity": 100, "raman_active": false, "kinetic_energy": "S 99%", "motion": "stretches S–S"}]}, "ground_state": {"method": "r²SCAN", "program": "dft", "energy_above_hull_meV_per_atom": 38, "magnetic_order": "none"}, "notes_on_the_results": {"notes": ["The Born charges, as means over directions and each element's atoms, are 2.88 for Sr, 0.23 for Pd and −0.83 for S. A line's dipole needn't follow from the mean Born charges, since their principal values run from −0.84 to 1.94 for Pd and from −2.09 to 1.96 for S.", "The remaining notes are on the crystal's structure and ground state.", "At its size, the gap in r²SCAN is typically 20 to 40% too narrow, by our tests, and can be under half the real one."]}, "run_times": {"this_property": ["r²SCAN DFPT Γ-point phonons, permittivity and Born charges with their ground state (14 atoms, 80 k-points, further k-points of its own for the field's response): 51 s on 16 vCPUs (AMD EPYC)."]}}